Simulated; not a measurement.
{"material": "amorphous SiO₂/largely crystalline HfO₂ with an oxide layer of 75% Ta and 25% Lu", "family": "dipole layers between amorphous silica and largely crystalline hafnia", "design": {"dopant": "Lu", "codopant": "Ta", "share": 75}, "added_cations_1e14_per_cm2": {"Lu": 1.81, "Ta": 5.44}, "method": "Learned potentials made this structure. NEP89 quenched the two films, and PET-MAD relaxed them, and then, with every mass set to 25 u, melted the middle of the stack at 5000 K, held it at 3200 K for 4.5 ps, cooled it to 1400 K in 9 ps and then to 100 K, and relaxed it. r²SCAN at 500 eV (PAW, Γ point, dipole correction) then relaxed it for up to 12 steps, towards 0.12 eV/Å. Atoms tagged 0 stayed where the potentials put them, and those tagged 2 moved as one body. The undoped stacks' and crystalline oxides' values were calculated beforehand in the DFT code, with the same PAW files. A threshold shift is the vacuum step of a blank, which is the same stack with a layer of HfO₂, less this stack's.", "check_against_measurements": "This method missed its check: for six elements, differences between mean shifts were 0.32 V off, where 0.25 was allowed and predicting no change gives 0.44. That supports a large change's direction, and not its size. The other quantities are unchecked. No measured shift was compared for Lu.", "limits": "There is no silicon channel, gate metal or fixed charge, and the layer was put at the interface by hand. The potentials have no explicit long-range electrostatics. PET-MAD's energies favour large dipoles more than r²SCAN's do, so it probably exaggerates differences between layers. The slab's free faces can set its gap. The melt's height is fixed by an assumed volume for each oxide, which the added thickness mostly repeats.", "note": "This is one small glass. Its step scatters from glass to glass by 0.6 to 1.2 V, depending on the layer, so only the mean of many is a prediction. A state's shares are as the DFT code divides it among the atoms, and another division would give other shares.", "zero_of_the_shifts": "The blank only adds HfO₂ to HfO₂, which should shift nothing, yet its vacuum step lies 0.26 ± 0.05 V from that of the stack with no layer, for an unknown cause. So the zero of these shifts is unsure by about that much, and those from the blank were mostly more negative than the measured ones.", "threshold_shift_of_all_cells_V": {"mean": 0.035, "standard_error": 0.078, "cells": 127, "mean_from_the_stack_with_no_layer": 0.296}, "r2SCAN": {"vacuum_step_hafnia_less_silica_eV": -1.627, "slab_gap_eV": 3.932, "highest_filled_state_shares": {"O": 0.91, "Si": 0.03, "Hf": 0.0, "Ta": 0.0, "Lu": 0.06}, "lowest_empty_state_shares": {"O": 0.35, "Si": 0.0, "Hf": 0.23, "Ta": 0.38, "Lu": 0.03}, "threshold_shift_V": 0.661, "largest_force_left_eV_per_angstrom": 0.049, "dopants": {"Lu": {"effective_coordination_number": 5.2, "oxygen_bond_angstrom": 2.211, "share_of_its_oxygens_on_Si": 0.36, "share_of_its_oxygens_on_Hf": 0.55}, "Ta": {"effective_coordination_number": 4.68, "oxygen_bond_angstrom": 1.923, "share_of_its_oxygens_on_Si": 0.14, "share_of_its_oxygens_on_Hf": 0.71}}, "Si_O_Si_bridges": 44, "oxygens_on_one_Si": 8, "O_O_bonds": 0}, "HSE06_on_that_structure": {"vacuum_step_hafnia_less_silica_eV": -1.749, "slab_gap_eV": 5.099}, "structure_from_the_learned_potentials": {"cell_angstrom": [10.5, 10.5, 30.0], "elements": "O Si Si Si O O O Si O O O O O O O Si O O Si Si O O Si O O Si O O Si O Si O Si O Si O O O Si O O O O O Si Si O O O Si O O O O Si O O Si O O O O O Si O Si O Si Si Si O O O O Hf O O O Hf Hf O Hf O Hf Hf O O Hf O O O O Hf O O O O Hf Hf O O O Hf O O Hf O O O O Hf O Hf Hf O O Hf Hf Hf O O O O O O O O O Hf O O Hf Hf Hf Hf O O O O Hf O O O O O Ta Ta O O O O O O O O Lu O Lu Ta O O O Ta O O O Ta Ta O O", "tags": "00010101100101010011101101110001011110000001000010010101011110101100010112121211111222221212111212222222112122211212121121221211112122121122211111111111111111111111111111", "positions_angstrom": [[7.743, 0.365, 5.78], [9.655, 6.299, 8.399], [7.18, 1.645, 6.655], [8.8, 5.927, 11.274], [1.966, 5.513, 5.982], [2.788, 3.903, 9.995], [10.245, 7.582, 7.614], [2.622, 9.413, 10.534], [2.447, 0.513, 10.889], [6.762, 8.245, 5.586], [7.498, 1.3, 8.233], [10.397, 0.023, 10.922], [8.402, 5.485, 7.748], [5.843, 0.242, 12.565], [0.429, 5.288, 8.321], [9.94, 10.495, 12.489], [3.124, 0.401, 7.007], [3.268, 7.054, 7.745], [1.341, 8.609, 13.219], [2.668, 4.581, 11.471], [7.245, 5.965, 11.756], [9.973, 4.476, 6.029], [6.65, 7.037, 12.818], [5.064, 7.077, 12.528], [5.882, 6.712, 7.573], [10.334, 3.69, 11.755], [9.633, 6.386, 12.54], [7.185, 10.065, 10.315], [1.796, 0.036, 7.877], [5.55, 1.588, 6.456], [4.544, 6.226, 8.331], [1.748, 8.596, 11.637], [3.195, 3.532, 8.423], [9.174, 6.712, 9.888], [0.14, 2.368, 14.295], [0.28, 1.086, 13.337], [9.818, 3.459, 13.316], [1.057, 1.199, 8.771], [6.973, 10.341, 8.782], [4.412, 6.795, 5.446], [4.245, 4.676, 7.949], [9.366, 8.758, 5.595], [4.045, 2.17, 8.532], [2.97, 6.162, 11.409], [7.913, 9.271, 6.175], [8.308, 4.665, 6.351], [7.144, 5.593, 5.548], [2.264, 9.379, 8.922], [3.468, 3.823, 12.685], [2.872, 6.86, 6.167], [5.365, 10.351, 8.424], [4.941, 6.407, 9.871], [7.734, 9.245, 7.824], [4.044, 8.662, 10.708], [6.051, 6.814, 5.961], [0.496, 2.484, 10.962], [7.751, 3.126, 6.325], [7.135, 10.006, 11.912], [10.267, 9.082, 13.176], [7.357, 9.703, 14.653], [1.499, 7.264, 14.053], [1.903, 3.441, 7.411], [9.144, 4.347, 10.923], [0.908, 4.65, 6.888], [1.119, 4.66, 12.02], [4.248, 7.105, 11.148], [0.64, 10.018, 6.906], [0.274, 8.526, 6.414], [4.538, 0.976, 7.574], [0.991, 1.087, 10.38], [1.712, 7.989, 5.776], [7.269, 8.46, 12.344], [8.384, 0.368, 12.477], [2.153, 5.783, 22.732], [7.493, 3.497, 19.01], [10.126, 2.288, 22.526], [3.745, 7.206, 20.465], [2.154, 9.284, 22.735], [4.545, 2.463, 20.445], [2.118, 5.824, 20.406], [7.116, 5.768, 19.273], [5.261, 5.755, 20.184], [3.047, 9.687, 19.85], [3.62, 9.282, 24.133], [6.284, 0.539, 23.031], [7.399, 2.291, 22.733], [4.872, 5.789, 22.548], [6.284, 7.537, 23.031], [9.379, 6.651, 15.525], [4.915, 0.536, 24.505], [7.504, 4.588, 16.881], [7.73, 4.039, 24.549], [7.441, 7.794, 18.928], [6.101, 3.943, 20.808], [0.957, 4.15, 20.87], [7.397, 9.289, 22.736], [9.304, 7.043, 18.132], [3.62, 2.282, 24.133], [8.876, 2.288, 24.113], [10.169, 7.538, 24.48], [7.728, 0.54, 24.548], [10.125, 5.787, 22.526], [3.618, 5.783, 24.13], [4.871, 9.288, 22.549], [8.002, 1.686, 17.923], [10.332, 2.565, 20.229], [2.472, 7.532, 24.549], [5.347, 0.485, 20.82], [2.472, 4.033, 24.548], [4.915, 7.534, 24.506], [1.04, 0.533, 23.014], [8.735, 8.89, 20.106], [9.388, 5.297, 17.205], [1.04, 4.032, 23.011], [3.627, 4.476, 20.379], [2.471, 0.532, 24.554], [6.227, 0.582, 17.807], [8.876, 5.786, 24.113], [9.626, 0.664, 17.063], [9.559, 4.016, 18.709], [10.17, 4.034, 24.481], [3.881, 6.184, 15.705], [10.167, 0.537, 24.481], [4.915, 4.036, 24.507], [6.782, 7.319, 16.987], [4.872, 2.289, 22.55], [2.818, 2.004, 19.65], [1.928, 6.215, 18.506], [2.175, 0.522, 18.556], [6.186, 7.628, 20.802], [2.154, 2.281, 22.735], [5.931, 5.664, 16.027], [1.039, 7.534, 23.011], [8.875, 9.287, 24.113], [8.127, 8.295, 15.785], [7.398, 5.788, 22.734], [5.217, 4.052, 14.897], [8.43, 2.544, 20.425], [7.73, 7.537, 24.548], [6.284, 4.038, 23.032], [10.125, 9.287, 22.526], [0.927, 7.571, 20.879], [7.833, 9.676, 17.46], [3.102, 3.603, 16.441], [9.887, 9.31, 16.098], [3.586, 3.199, 14.536], [5.783, 0.187, 14.501], [3.967, 1.382, 14.539], [4.68, 5.465, 18.039], [4.733, 9.362, 15.166], [2.549, 8.513, 16.637], [0.597, 9.375, 18.628], [1.541, 3.163, 14.48], [0.905, 5.448, 16.395], [1.478, 0.535, 16.558], [0.266, 5.663, 14.09], [6.821, 6.764, 14.433], [0.615, 7.799, 16.95], [2.956, 5.359, 17.033], [5.718, 2.341, 18.801], [5.76, 9.203, 18.885], [0.24, 1.515, 18.538], [2.938, 10.06, 15.773], [2.21, 9.726, 14.036], [0.595, 0.492, 20.859], [6.218, 1.258, 15.964], [0.005, 9.188, 20.411], [4.675, 9.128, 20.462], [9.781, 2.036, 15.614], [3.938, 0.37, 17.412]]}, "structure_after_r2SCAN": {"cell_angstrom": [10.5, 10.5, 30.0], "elements": "O Si Si Si O O O Si O O O O O O O Si O O Si Si O O Si O O Si O O Si O Si O Si O Si O O O Si O O O O O Si Si O O O Si O O O O Si O O Si O O O O O Si O Si O Si Si Si O O O O Hf O O O Hf Hf O Hf O Hf Hf O O Hf O O O O Hf O O O O Hf Hf O O O Hf O O Hf O O O O Hf O Hf Hf O O Hf Hf Hf O O O O O O O O O Hf O O Hf Hf Hf Hf O O O O Hf O O O O O Ta Ta O O O O O O O O Lu O Lu Ta O O O Ta O O O Ta Ta O O", "tags": "00010101100101010011101101110001011110000001000010010101011110101100010112121211111222221212111212222222112122211212121121221211112122121122211111111111111111111111111111", "positions_angstrom": [[7.743, 0.365, 5.78], [9.655, 6.299, 8.399], [7.18, 1.645, 6.655], [8.748, 5.942, 11.235], [1.966, 5.513, 5.982], [2.76, 3.898, 9.978], [10.245, 7.582, 7.614], [2.584, 9.417, 10.533], [2.404, 0.51, 10.909], [6.762, 8.245, 5.586], [7.498, 1.3, 8.233], [10.352, 0.036, 10.887], [8.402, 5.485, 7.748], [5.802, 0.309, 12.461], [0.429, 5.288, 8.321], [9.906, 10.517, 12.453], [3.124, 0.401, 7.007], [3.268, 7.054, 7.745], [1.274, 8.595, 13.148], [2.609, 4.616, 11.422], [7.185, 5.989, 11.686], [9.973, 4.476, 6.029], [6.588, 7.044, 12.764], [4.997, 7.038, 12.516], [5.882, 6.712, 7.573], [10.274, 3.706, 11.677], [9.549, 6.372, 12.53], [7.215, 10.058, 10.301], [1.796, 0.036, 7.877], [5.55, 1.588, 6.456], [4.544, 6.226, 8.331], [1.659, 8.57, 11.565], [3.195, 3.532, 8.423], [9.172, 6.743, 9.877], [0.087, 2.398, 14.222], [0.27, 1.101, 13.292], [9.747, 3.456, 13.228], [1.057, 1.199, 8.771], [6.973, 10.341, 8.782], [4.412, 6.795, 5.446], [4.245, 4.676, 7.949], [9.366, 8.758, 5.595], [4.045, 2.17, 8.532], [2.898, 6.195, 11.331], [7.913, 9.271, 6.175], [8.308, 4.665, 6.351], [7.144, 5.593, 5.548], [2.264, 9.379, 8.922], [3.419, 3.888, 12.641], [2.872, 6.86, 6.167], [5.365, 10.351, 8.424], [4.925, 6.435, 9.868], [7.734, 9.245, 7.824], [4.009, 8.689, 10.754], [6.051, 6.814, 5.961], [0.451, 2.498, 10.911], [7.751, 3.126, 6.325], [7.105, 10.033, 11.89], [10.21, 9.095, 13.133], [7.27, 9.785, 14.549], [1.424, 7.257, 13.995], [1.903, 3.441, 7.411], [9.086, 4.369, 10.851], [0.908, 4.65, 6.888], [1.053, 4.686, 11.945], [4.199, 7.117, 11.13], [0.64, 10.018, 6.906], [0.274, 8.526, 6.414], [4.538, 0.976, 7.574], [0.964, 1.092, 10.372], [1.712, 7.989, 5.776], [7.19, 8.479, 12.31], [8.355, 0.397, 12.456], [2.056, 5.891, 22.581], [7.423, 3.548, 18.887], [10.029, 2.396, 22.375], [3.694, 7.315, 20.341], [2.057, 9.392, 22.584], [4.47, 2.574, 20.29], [2.064, 5.931, 20.288], [7.07, 5.878, 19.156], [5.213, 5.862, 20.028], [2.964, 9.784, 19.708], [3.523, 9.39, 23.982], [6.187, 0.647, 22.88], [7.302, 2.398, 22.582], [4.775, 5.896, 22.398], [6.187, 7.645, 22.88], [9.328, 6.707, 15.458], [4.818, 0.644, 24.354], [7.428, 4.632, 16.802], [7.633, 4.147, 24.398], [7.391, 7.917, 18.806], [6.035, 4.043, 20.657], [0.897, 4.262, 20.725], [7.3, 9.397, 22.585], [9.266, 7.154, 18.069], [3.523, 2.39, 23.982], [8.78, 2.395, 23.962], [10.072, 7.646, 24.329], [7.631, 0.648, 24.397], [10.028, 5.895, 22.375], [3.522, 5.89, 23.98], [4.774, 9.396, 22.398], [7.942, 1.725, 17.822], [10.271, 2.677, 20.068], [2.375, 7.64, 24.398], [5.283, 0.583, 20.679], [2.375, 4.14, 24.398], [4.818, 7.642, 24.355], [0.943, 0.641, 22.863], [8.645, 9.071, 19.965], [9.282, 5.408, 17.139], [0.943, 4.14, 22.86], [3.571, 4.582, 20.21], [2.374, 0.64, 24.403], [6.152, 0.663, 17.671], [8.78, 5.894, 23.962], [9.557, 0.702, 16.969], [9.498, 4.103, 18.609], [10.073, 4.142, 24.33], [3.762, 6.187, 15.565], [10.07, 0.645, 24.33], [4.818, 4.144, 24.356], [6.742, 7.374, 16.882], [4.776, 2.397, 22.399], [2.744, 2.108, 19.517], [1.898, 6.33, 18.4], [2.118, 0.631, 18.412], [6.127, 7.743, 20.66], [2.057, 2.389, 22.584], [5.847, 5.711, 15.995], [0.942, 7.642, 22.86], [8.778, 9.395, 23.962], [8.049, 8.359, 15.645], [7.302, 5.896, 22.583], [5.165, 4.078, 14.859], [8.369, 2.593, 20.281], [7.633, 7.645, 24.397], [6.187, 4.146, 22.881], [10.028, 9.395, 22.375], [0.845, 7.681, 20.729], [7.754, 9.724, 17.322], [3.021, 3.638, 16.399], [9.809, 9.373, 15.964], [3.53, 3.269, 14.48], [5.71, 0.291, 14.391], [3.89, 1.449, 14.432], [4.651, 5.546, 17.885], [4.697, 9.452, 15.097], [2.497, 8.562, 16.549], [0.493, 9.507, 18.464], [1.453, 3.255, 14.423], [0.829, 5.499, 16.346], [1.433, 0.6, 16.409], [0.217, 5.629, 14.051], [6.778, 6.794, 14.374], [0.539, 7.882, 16.826], [2.855, 5.411, 16.928], [5.641, 2.427, 18.654], [5.676, 9.294, 18.735], [0.192, 1.627, 18.385], [2.885, 10.09, 15.659], [2.178, 9.71, 13.929], [0.525, 0.591, 20.71], [6.175, 1.362, 15.842], [-0.075, 9.3, 20.26], [4.598, 9.229, 20.312], [9.705, 2.072, 15.523], [3.875, 0.462, 17.286]]}, "run_times": ["melt and quench of 2 cells with the learned potential PET-MAD, 64 runs (170 atoms): 3,289 to 6,056 s each on 4 vCPUs (AMD EPYC, Intel Xeon).", "r²SCAN relaxation, 127 runs (170 atoms): 133 to 1,243 s each on 16 vCPUs (AMD EPYC, Intel Xeon).", "HSE06 single point, 4 runs (170 atoms): 658 to 1,104 s each on 16 vCPUs (AMD EPYC, Intel Xeon)."]}